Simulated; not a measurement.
{"formula": "GeS2", "space_group": "I-42d", "property": "point defect", "of": {"defect": "Sb on Ge's site"}, "method": {"name": "HSE06 supercell at one k-point, with the atoms held where r²SCAN left them after a search in PBEsol, and corrected for its size", "program": "VASP 6.6.1, with our DFT code for the band gap and the permittivities, and pydefect 0.10.1 for the correction", "known_error": "Twenty donors' levels were 0.13 eV from measured ones on average, but the eight deeper than 0.1 eV were 0.3 off and the worst 1.2."}, "notes": ["Charges from +1 to −1 were calculated, in a supercell of 48 atoms whose images lie 11.4 Å apart. There, at one mean-value k-point, away from Γ, VASP relaxed seven defect structures with PBEsol, and then, with r²SCAN, the best at each charge that the defect held. A relaxation stops, often at its first step in the second functional, once it is predicted to gain under 4 meV more in the first or 8 meV in the second, and that gain is counted. One that runs out of steps may have up to 50 meV left. The size correction (after Kumagai and Oba) uses a static permittivity of 7.5 to 9.0 by axis.", "Only the nearest neighbours are listed, so longer bonds may be left out.", "The remaining notes are on the crystal's structure and ground state.", "The measured crystal that matches it was made under high pressure, and may be only metastable at normal pressure.", "A real form can lie above another if it is made at high pressure or temperature. DFT can also misrank two forms, as r²SCAN puts rutile above anatase, and hcp Co above bcc.", "The gap in r²SCAN is typically 20 to 30% too narrow, by our tests."], "caution": "Some of these results are doubtful; see the notes after them.", "values": {"host_band_gap_eV": 3.7, "stable_charges": [1, 0, -1], "transition_levels": [{"charges": "+1/0", "above_valence_band_eV": 1.88, "below_conduction_band_eV": 1.82}, {"charges": "0/-1", "above_valence_band_eV": 2.01, "below_conduction_band_eV": 1.69}]}, "structure": {"cell": {"a": 5.676, "c": 9.018}, "sites": [["Ge", "4a", 0, 0, 0], ["S", "8d", 0.2283, 0.25, 0.125]], "relaxed_in": "r²SCAN", "starting_structure": "a measured one from the Crystallography Open Database"}, "ground_state": {"method": "r²SCAN", "program": "our DFT code", "energy_above_hull_meV_per_atom": 7, "magnetic_order": "none"}, "notes_on_the_results": {"notes": ["VASP then ran HSE06 on three of the defect's structures and on the perfect cell, with the atoms held. Those are the states that were stable in r²SCAN or might become so, and the hybrid hasn't tested any other charge. The valence-band top is the perfect cell's highest level, moved by r²SCAN's step from its k-point to the true top, and the gap of 3.7 eV is HSE06's by our DFT code.", "As the Fermi level rises through the gap, the defect's charge goes from +1 to 0, then −1. (+1/0) lies 1.88 eV above the valence-band top and 1.82 eV below the conduction-band bottom. (0/−1) lies 2.01 eV above the valence-band top and 1.69 eV below the conduction-band bottom.", "Counting from the valence-band top, the study from r²SCAN's energies, in the same gap, has (+1/0) at 1.73 eV; (0/−1) at 1.97 eV.", "At a charge of +1, it has 4 S at 2.37 Å, where Ge had 4 S at 2.23 Å. At a charge of 0, with one unpaired electron and 80% of the atoms' spin on two S and one Sb, it has 4 S at 2.45 to 2.53 Å, where Ge had 4 S at 2.23 Å, and lies 0.3 Å off the site. At a charge of −1, it has 4 S at 2.51 to 2.67 Å, where Ge had 4 S at 2.23 Å, and lies 0.6 Å off the site, and 2 S atoms have moved 0.7 Å away from the defect's site.", "The charge 0 is stable by only 0.06 eV, which is within this method's error, so it may not be stable at all. HSE06 often makes so wide a gap too narrow, by a few tenths of an eV or, in the widest, by over 2 eV, so levels may lie further from one edge or both than is given, and one just inside the true gap may be missed.", "The remaining notes are on the crystal's structure and ground state.", "Its volume ends 6% larger than in the measured structure from which it began, which is beyond the usual error.", "The crystal lies 7 meV per atom above another structure of this formula, a measured one (COD 2106673) in space group P2_1/c, whose strongest bonds, judged by their lengths, form layers."]}, "run_times": {"this_property": ["Our DFT code, r²SCAN single point (6 atoms, 75 k-points): 5 s on 4 vCPUs (AMD EPYC).", "Our DFT code, HSE06 single point with band energies (6 atoms, 75 k-points, bands at 7 k-points): 40 s on 16 vCPUs (AMD EPYC).", "Our DFT code, r²SCAN single point with band energies (6 atoms, 5×5×5 k-mesh, bands at 4 k-points): 6 s on 4 vCPUs (AMD EPYC).", "Our DFT code, r²SCAN DFPT Γ-point phonons, permittivity and Born charges with their ground state (6 atoms, 75 k-points, further k-points of its own for the field's response): 14 s on 16 vCPUs (AMD EPYC).", "pydefect, finite-size charge corrections, 8 runs: 1 to 3 s each on 4 vCPUs (AMD EPYC), summing to 15 s.", "Its runs, timed or not, include those on the perfect crystal, and the semilocal search for the defect's structures."]}}